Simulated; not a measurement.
{"formula": "CaScF5", "space_group": "C2/c", "property": "band gap", "method": {"name": "HSE06, without phonons or spin–orbit coupling, but for the values that name the coupling", "program": "dft"}, "caution": "The crystal's structure or ground state is in some doubt; see the notes after the results.", "values": {"band_gap_eV": 8.97, "gap_type": "direct", "valence_top_at": "Γ", "conduction_bottom_at": "Γ", "least_direct_gap_eV": 8.97, "band_gap_with_spin_orbit_eV": 8.97}, "structure": {"cell": {"a": 9.205, "b": 6.637, "c": 7.815, "beta": 115.12}, "sites": [["Ca", "4e", 0, 0.4584, 0.25], ["Sc", "4a", 0, 0, 0], ["F", "4e", 0, 0.0908, 0.25], ["F", "8f", 0.0127, 0.3007, 0.9672], ["F", "8f", 0.236, 0.0248, 0.6226]], "relaxed_in": "r²SCAN", "starting_structure": "a calculated one from the Open Quantum Materials Database"}, "ground_state": {"method": "r²SCAN", "program": "dft", "energy_above_hull_meV_per_atom": 35, "band_gap_eV": 7.22, "magnetic_order": "none"}, "notes_on_the_results": {"notes": ["Spin–orbit coupling doesn't change the gap in r²SCAN on this structure, and so is taken not to change HSE06's.", "The remaining notes are on the crystal's structure and ground state.", "The crystal's relaxation moved far from the starting structure."], "on_the_method": {"known_error": "In our tests on 19 halides to which it gave over 6 eV, HSE06 was 2 eV narrower than the measured gap on average."}}, "run_times": {"this_property": ["HSE06 single point with band energies (14 atoms, 30 k-points, bands at 5 k-points): 12 s on 16 vCPUs (AMD EPYC).", "r²SCAN+SOC single point with band energies (14 atoms, 48 k-points, with a search for the band edges over many further k-points): 10 s on 16 vCPUs (AMD EPYC).", "Together these used 5.9 vCPU-minutes.", "Of these, the runs added for a study of the band edges with spin–orbit coupling (methods run: r²SCAN+SOC) used 2.7 vCPU-minutes.", "A calculation may also rest on runs that weren't added for it."]}}